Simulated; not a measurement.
{"formula": "Bi2HfF11", "space_group": "Ibam", "property": "plasma frequency and Fermi velocity", "method": {"name": "r²SCAN", "program": "The DFT code and BoltzTraP2 26.3.1", "known_error": "In our tests on 28 metals, its plasma frequencies missed the measured ones by 13% in the median and were mostly too high, most of all in the magnets Fe and FeSn, at 1.7 and 2.6 times the measured."}, "notes": ["BoltzTraP2 interpolated the bands from 219 irreducible k-points. The sums over the Fermi surface are at 300 K, without spin–orbit coupling. The plasma frequency is Drude's, unscreened. All electrons are taken to have one mean free path λ, which isn't calculated. Correlations that make electrons heavier are left out."], "caution": "The crystal's structure or ground state is in some doubt; see the notes after the results.", "values": {"plasma_frequency_eV": 1.5, "rms_fermi_velocity_1e5_m_per_s": 2.42, "resistivity_times_mean_free_path_1e-16_ohm_m2": 56.4, "lowest_plasma_frequency_eV": 0.32, "highest_plasma_frequency_eV": 1.92, "resistivity_times_mean_free_path_along_best_axis_1e-16_ohm_m2": 33.0, "resistivity_times_mean_free_path_along_worst_axis_1e-16_ohm_m2": 916}, "structure": {"cell": {"a": 8.157, "b": 10.21, "c": 10.478}, "sites": [["Bi", "8j", 0.1453, 0.3161, 0], ["Hf", "4a", 0, 0, 0.25], ["F", "4d", 0.5, 0, 0], ["F", "8j", 0.1297, 0.7149, 0], ["F", "16k", 0.0938, 0.1682, 0.1507], ["F", "16k", 0.1943, 0.0644, 0.3625]], "relaxed_in": "r²SCAN", "starting_structure": "a calculated one from the Alexandria database"}, "ground_state": {"method": "r²SCAN", "program": "dft", "energy_above_hull_meV_per_atom": 85, "magnetic_order": "none"}, "notes_on_the_results": {"notes": ["The plasma frequency is 1.92 eV along a, 1.71 along b and 0.32 along c, with a root mean square of 1.50. On their own k-mesh, these sums have 0.23 states per eV and atom at the Fermi level.", "The resistivity times λ is 33.0 × 10⁻¹⁶ Ω m² along a, 46.0 along b and 916 along c, with a harmonic mean of 56.4.", "The remaining notes are on the crystal's structure and ground state.", "The ground state's Fermi level lies about 0.6 eV below a gap of about 4.8 eV, with 2 holes between them for every 28 atoms.", "By the formula's charges, its Bi has a partly filled s shell, so in the real crystal those ions may split into two valences and open a gap. In our tests BaBiO₃, SrBiO₃ and BiO₂ were metals with one Bi site, but had gaps in lower forms with two."]}, "run_times": {"this_property": ["r²SCAN single point with band energies, 5 runs (28 atoms, 96 k-points): from 17 s (bands at 89 k-points) to 43 s (bands at 320 k-points) on 16 vCPUs, summing to 2.6 min.", "BoltzTraP2, band interpolation and Boltzmann transport, 3 runs (28 atoms, 3 bands): from 2 s (38 irreducible k-points) to 3 s (219 irreducible k-points) on 4 vCPUs (Intel Xeon), summing to 7 s.", "Together these used 43 vCPU-minutes."]}}